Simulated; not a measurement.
{"formula": "InGaS3", "space_group": "P1", "property": "refractive index and optical absorption", "method": {"name": "r²SCAN+rVV10 by independent particles, moved to HSE06's gap, without excitons, local fields, phonons or spin–orbit coupling", "program": "dft", "known_error": "In our tests on 54 crystals with direct gaps over 1.2 eV, it missed the refractive index measured below the gap by 3% on average, while Abbe numbers were about a quarter too high, and absorption near the edge was often only half the measured."}, "notes": ["Local fields would lower the index and the absorption most for light polarised perpendicular to its layers. In our tests on four layered semiconductors, that index less the one within the layers was 0.2 to 0.6 too high, so a large birefringence may be half the real one, and a small one many times too small or of the wrong sign.", "The onsets share the error of HSE06's gap. In our tests on 150 semiconductors to which it gave 1 to 4 eV, HSE06 missed the measured gap by 0.3 eV on average, and was up to about 1 eV too narrow in ionic ones."], "caution": "Some of these results are doubtful; see the notes after them.", "values": {"refractive_index_at_long_wavelengths": 2.48, "electronic_permittivity": 6.17, "refractive_index_at_589_nm": 2.67, "refractive_index_at_589_nm_by_polarisation": {"at 19° from a": 2.62, "at 22° from b": 2.64, "at 26° from c": 2.75}, "birefringence_at_long_wavelengths": 0.07, "birefringence_at_589_nm": 0.129, "abbe_number": null, "onset_of_direct_absorption_at_1_per_μm_eV": 1.86, "onset_above_band_gap_eV": 0.23, "onset_of_direct_absorption_at_10_per_μm_eV": 3.47, "direct_absorption_at_589_nm_per_μm": 1.5, "efficiency_of_an_ideal_solar_cell_0.5_μm_thick_by_direct_absorption_percent": 21.1}, "structure": {"cell": {"a": 6.621, "b": 6.616, "c": 15.142, "alpha": 82.13, "beta": 86.29, "gamma": 60.07}, "sites": [["In", "1a", 0, 0, 0], ["In", "1a", 0.0091, 0.5906, 0.264], ["In", "1a", 0.3469, 0.3472, 0.9921], ["In", "1a", 0.6628, 0.6847, 0.0001], ["In", "1a", 0.6723, 0.2617, 0.2645], ["Ga", "1a", 0.0199, 0.4212, 0.7505], ["Ga", "1a", 0.3372, 0.9304, 0.249], ["Ga", "1a", 0.3379, 0.7536, 0.6862], ["Ga", "1a", 0.6941, 0.8367, 0.556], ["Ga", "1a", 0.9822, 0.1927, 0.5559], ["S", "1a", -0.0007, 0.1048, 0.7134], ["S", "1a", 0.0096, 0.6334, 0.1009], ["S", "1a", 0.0376, 0.2099, 0.3242], ["S", "1a", 0.3306, 0.9848, 0.1016], ["S", "1a", 0.3356, 0.7121, 0.9119], ["S", "1a", 0.3377, 0.8529, 0.532], ["S", "1a", 0.3399, 0.6034, 0.3256], ["S", "1a", 0.3582, 0.4082, 0.7246], ["S", "1a", 0.6438, 0.9073, 0.3214], ["S", "1a", 0.6721, 0.0328, 0.9122], ["S", "1a", 0.6741, 0.3121, 0.101], ["S", "1a", 0.6777, 0.7643, 0.7134], ["S", "1a", 0.6825, 0.1749, 0.5033], ["S", "1a", 0.9959, 0.5193, 0.5048], ["S", "1a", 0.9999, 0.3695, 0.9123]], "relaxed_in": "r²SCAN+rVV10", "starting_structure": "a calculated one from the Alexandria database"}, "ground_state": {"method": "r²SCAN+rVV10", "program": "dft", "energy_above_hull_meV_per_atom": 51, "magnetic_order": "none"}, "notes_on_the_results": {"notes": ["Every transition is moved up by 0.54 eV, which makes the least direct gap 1.64 eV, as in HSE06. That is also its band gap, to within 0.02 eV.", "The transition across r²SCAN+rVV10's least direct gap, at Γ, is weak: its Kane energy 2|p|²/m is 0.15 eV, as a mean over polarisations. The first transition at that point whose mean Kane energy is 1 eV or more lies 1.42 eV higher.", "Some polarisation reaches 1 per μm at 1.78 eV, and at 2.31 eV all of them do, a spread of 0.52 eV. The first polarisation lies at 5° from c and the last nearly perpendicular to the bc plane, 88° apart.", "Up to 9 eV, the mean ε₂, smoothed by 0.1 eV, has peaks of 9.2 at 5.6 eV and 9.0 at 6.9 eV.", "Light of 589 nm lies above the direct gap, so the index there is the real part of a complex one, which we haven't tested and which can change fast with the wavelength. The mean index rises by 0.1014 from 656 to 486 nm, for an Abbe number of 16.5, which doesn't count, since the crystal absorbs at or near those wavelengths.", "Sunlight (AM1.5G) offers 24.5 mA/cm² above the band gap of 1.63 eV, of which a film 500 nm thick on a mirror, with no reflection at its front, absorbs 17.3. With only the radiative loss of a perfect absorber with that gap, a film's efficiency would be 21.1%.", "The remaining notes are on the crystal's structure and ground state.", "The crystal lies 51 meV per atom above another structure of this formula, one from the Materials Project in space group Cmc2_1.", "At its size, the gap in r²SCAN+rVV10 is typically 20 to 40% too narrow, by our tests, and can be under half the real one."]}, "run_times": {"this_property": ["HSE06 single point with band energies (25 atoms, 24 k-points, bands at 4 k-points): 96 s on 32 vCPUs (Intel Xeon).", "r²SCAN+rVV10 single point with independent-particle optics (25 atoms, 40 k-points, 20-point k-mesh for the optics, 216 bands, k·p interpolation between the k-points): 85 s on 16 vCPUs (Intel Xeon).", "r²SCAN+rVV10 single point with independent-particle optics (25 atoms, 40 k-points, 1 k-point for the optics, 37 empty bands): 52 s on 16 vCPUs (Intel Xeon).", "Together these used 88 vCPU-minutes."]}}